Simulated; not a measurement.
{"property": "hyperfine couplings of a paramagnetic defect, as ESR and ENDOR would see them", "host": "zinc-blende GaAs", "formula": "GaAs", "defect": "Be on a site of Ga next to a vacancy of As", "symbol": "Be_Ga–v_As", "charge": -1, "spin_S": "1/2", "method": "Every coupling is calculated by DFT, and not measured, in the plane-wave PAW program VASP 6.6.1 (a patched build), with the tensors as in Szász, Hornos, Marsman and Gali (Phys. Rev. B 88, 075202). Each is under its method's name: the screened hybrid HSE06; DD-PBE0, an unscreened hybrid with a share of 1/ε∞ = 0.086 of exact exchange (with ε∞ from r²SCAN in our DFT code); the meta-GGA r²SCAN; or the GGA PBEsol. With less exact exchange a trapped carrier tends to spread further. The cell has 216 sites, on r²SCAN's lattice from our DFT code, with one mean-value k-point, a cutoff of 400 eV and the PAW files As_GW, Be_sv and Ga_GW. The starting structure and the spin came from an earlier search over sites, shapes and spins, in r²SCAN and HSE06 in our DFT code. HSE06 relaxed it at that spin, aiming at forces under 0.05 eV/Å. Each method was then made self-consistent at that one structure and spin, from HSE06's orbitals. To show the one k-point's error, which is probably smaller in the hybrids, PBEsol was also run on a 2×2×2 Monkhorst–Pack mesh. It leaves out the frozen core's polarisation at As and Ga. No quadrupole coupling is given for Ga, as the field gradient there depends too much on the PAW file or on spin–orbit coupling. The calculation is scalar-relativistic, with no spin–orbit coupling, and so has no g shift and no orbital term. It has no vibrations either. Nuclear spins, moments and abundances are from EasySpin's table, after Stone (IAEA INDC(NDS)-0658 and 0650).", "lab_check": "For nuclei other than transition-metal guests' own, the method passed its check against 73 measured couplings of 45 centres: HSE06's median error in a coupling's size was 7%, with 65 within 30%. DD-PBE0's was 7%, r²SCAN's 10% and PBEsol's 19%. HSE06's median error in 16 measured quadrupole couplings' sizes was 8%, and 58 of 71 centres had the point group of their source's model. Signs weren't checked, and many of the measured values were read from abstracts or from others' tables. Another 8 measured centres have no finished calculation.", "known_error": "In tests in HSE06 on a few centres, the largest coupling of the atom with the most spin changed by up to 7% in a cell twice as large (5 centres, in SiC, AlN, Si₃N₄ and HfO₂), by up to 3% with a higher cutoff and finer grids (9 centres), and by under 1% when relaxed further (10). In the first two of those tests, weaker couplings changed by up to 11% and 6%. All of those were at the Γ point. For five more centres in smaller cells of InGaZnO₄, In₂O₃ and ZnO, three of them at a mean-value point, the higher cutoff and finer grids changed none by over 4%. In narrower gaps the spin reaches further, and the errors are larger: for Se⁺ in Si, in PBEsol, 512 sites on a mesh changed the nearest Si's coupling by about 20%, and a weaker one by over a factor of two. Each PAW file was tested on a few small radicals or free ions, against all-electron X2C in PySCF in the same functional, with the coupling's operator by our own code. Each isotope below has VASP's error in a for the worst test with s-like spin, and for the worst with pure p or d spin, whose a comes from polarisation alone, where there was such a test. Those errors are percentages of the all-electron HSE06 value, and a positive one lies on the side away from zero. With p or d spin, much of r²SCAN's and PBEsol's difference from HSE06 in a is this error in the core's treatment, so b and the atoms' spins compare the functionals more fairly. The field gradients weren't tested in that way. Quadrupole couplings of B, Zn, Ga, Ge and In may be somewhat off. Searching 61 defects again, with three times the random moves, found a lower state at 7 of their 183 stable charges (4%).", "definitions": "Couplings are for H = S·A·I, with the state's whole spin S, and include the sign of the isotope's magnetic moment. The isotropic part a is the contact term. The axial part b is half of the dipolar principal value of largest size, so an axial tensor has a + 2b along its axis and a − b across it. At g = 2, 28.0 MHz splits a line by 1 mT. Vzz is the electric field gradient's principal value of largest size, and η is |Vxx − Vyy|/|Vzz|. In the methods other than HSE06, b and Vzz are from the principal values whose axes lie nearest to HSE06's. An atom's spin is the net spin, in electrons, of all the space that is nearer to it than to any other atom, so a vacancy's is shared among its neighbours. The parts by angular momentum are those within its PAW sphere, which misses much of a diffuse orbital and can take in some of a neighbour's. Places are in Å from the defect's middle. They and the axes are in the Cartesian frame of the primitive cell below. A small v is a vacancy.", "notes": ["In the search this charge was never the lowest, at any Fermi level in the gap, so it would be seen only out of equilibrium, as after light or irradiation.", "The quadrupole coupling of Be may be somewhat too large, through its PAW file.", "In r²SCAN the a of Be is a little rough. "], "structure_in_HSE06": {"in_words": "One Be lies 0.51 Å from a 4-fold site of Ga, with 3 As at 2.20 to 2.21 Å. A 4-fold site of As is empty, 2.96 Å from the Be. Of the host's other atoms, these have drawn together: Ga–Ga from 4.01 to 2.85 Å.", "atoms_as_element_x_y_z_spin": ["Be 0.86 0.85 -0.85 0.00", "Ga -2.22 -1.87 -0.14 0.04", "Ga -2.22 0.14 1.87 0.04", "As 1.92 -0.77 -1.91 0.00", "As 1.92 1.91 0.77 0.00", "As -0.77 1.91 -1.91 0.00", "Ga 0.44 -2.18 2.18 0.41"]}, "spin_on_all_atoms_by_element": {"HSE06": {"As": 0.33, "Be": 0.0, "Ga": 0.66}, "DD-PBE0": {"As": 0.35, "Be": 0.0, "Ga": 0.64}, "r²SCAN": {"As": 0.35, "Be": 0.0, "Ga": 0.65}, "PBEsol": {"As": 0.37, "Be": 0.0, "Ga": 0.63}, "PBEsol on the mesh": {"As": 0.38, "Be": 0.01, "Ga": 0.61}}, "isotopes": {"⁹Be": {"I": "3/2", "γ/2π_MHz/T": -5.983, "Q_barn": 0.0529, "natural_abundance_percent": 100.0, "tests_on_radicals": {"with s-like spin": {"all_electron_a_in_HSE06_MHz": -180, "VASP's_error_percent": {"HSE06": 0, "r²SCAN": -8, "PBEsol": 1}}, "VASP's_error_in_b_in_HSE06_percent": -4}}, "⁶⁹Ga": {"I": "3/2", "γ/2π_MHz/T": 10.248, "Q_barn": 0.171, "natural_abundance_percent": 60.108, "tests_on_radicals": {"with s-like spin": {"all_electron_a_in_HSE06_MHz": 1783, "VASP's_error_percent": {"HSE06": 1, "r²SCAN": -4, "PBEsol": 1}}, "with pure p spin": {"all_electron_a_in_HSE06_MHz": -310, "VASP's_error_percent": {"HSE06": 6, "r²SCAN": 39, "PBEsol": 2}}, "VASP's_error_in_b_in_HSE06_percent": 3}}, "⁷⁵As": {"I": "3/2", "γ/2π_MHz/T": 7.315, "Q_barn": 0.314, "natural_abundance_percent": 100.0, "tests_on_radicals": {"with s-like spin": {"all_electron_a_in_HSE06_MHz": 1127, "VASP's_error_percent": {"HSE06": 2, "r²SCAN": -3, "PBEsol": 3}}, "with pure p spin": {"all_electron_a_in_HSE06_MHz": -25.0, "VASP's_error_percent": {"HSE06": 43, "r²SCAN": 218, "PBEsol": -30}}, "VASP's_error_in_b_in_HSE06_percent": 1}}}, "about_the_shells": "No symmetry was imposed on the runs. The approximate point group has those of the crystal's operations that keep the nearby atoms within 0.07 Å (0.2 Å in a flexible network, if its bonds match), and the main spins and their couplings within 15%, in HSE06 or on a mesh if one was run. Spins and tensors are averaged over it, since the supercell and its k-point often have less symmetry than the defect. Where they split like nuclei by more than that, the group found is too low. A shell is the nuclei of one element that lie about as far from the defect's middle and whose principal values match within about 5% of the largest, by symmetry or by chance. Its values are their mean, and its place, neighbours and axis are those of one of them. Only the defect's own atoms, those with the most spin and the most strongly coupled are given, and none that lies nearly as close to the defect's image in the next cell. The values are for one frozen structure, whose spin can be gathered on fewer atoms than ESR finds. A real centre that hops or tunnels between like distortions shows their average, and one on another of the host's sites may differ.", "approximate_point_group": "Cs", "shells": [{"nucleus": "⁹Be", "count": 1, "role": "the defect's own", "place_Å": "0.86 0.85 -0.85", "from_the_nearest_atom_with_the_most_spin_Å": 4.31, "neighbours": "3 As at 2.20 to 2.21 Å", "spin_on_each_atom": {"HSE06": 0.003, "DD-PBE0": 0.003, "r²SCAN": 0.002, "PBEsol": 0.003, "PBEsol on the mesh": 0.007}, "isotropic_a_MHz": {"HSE06": -0.03, "DD-PBE0": -0.06, "r²SCAN": -0.12, "PBEsol": -0.11, "PBEsol on the mesh": -0.08}, "axial_b_MHz": {"HSE06": -0.09, "DD-PBE0": -0.08, "r²SCAN": -0.08, "PBEsol": -0.08, "PBEsol on the mesh": -0.09}, "principal_values_in_HSE06_MHz": [-0.21, 0.07, 0.04], "axis_of_b_in_HSE06": "-0.27 -0.68 0.68", "quadrupole_coupling_eQVzz/h_MHz": {"HSE06": 1.72, "DD-PBE0": 1.68, "r²SCAN": 1.65, "PBEsol": 1.6, "PBEsol on the mesh": 1.61}, "η_in_HSE06": 0.03}, {"nucleus": "⁶⁹Ga", "count": 1, "role": "the one with the most spin in HSE06", "place_Å": "0.44 -2.18 2.18", "neighbours": "3 As at 2.49 Å", "spin_on_each_atom": {"HSE06": 0.408, "DD-PBE0": 0.369, "r²SCAN": 0.397, "PBEsol": 0.334, "PBEsol on the mesh": 0.317}, "spin_in_its_sphere_in_HSE06": {"s": 0.139, "p": 0.172, "d": -0.002}, "isotropic_a_MHz": {"HSE06": 2198, "DD-PBE0": 1993, "r²SCAN": 2089, "PBEsol": 1813, "PBEsol on the mesh": 1708}, "axial_b_MHz": {"HSE06": 69.5, "DD-PBE0": 62.5, "r²SCAN": 70.6, "PBEsol": 55.0, "PBEsol on the mesh": 52.9}, "principal_values_in_HSE06_MHz": [2337, 2129, 2128], "axis_of_b_in_HSE06": "0.58 -0.58 0.58"}, {"nucleus": "⁶⁹Ga", "count": 2, "place_Å": "-2.22 0.14 1.87", "from_the_nearest_atom_with_the_most_spin_Å": 3.55, "neighbours": "3 As at 2.51 to 2.64 Å and 1 Ga at 2.85 Å", "spin_on_each_atom": {"HSE06": 0.045, "DD-PBE0": 0.044, "r²SCAN": 0.04, "PBEsol": 0.045, "PBEsol on the mesh": 0.05}, "spin_in_its_sphere_in_HSE06": {"s": 0.013, "p": 0.009, "d": 0.007}, "isotropic_a_MHz": {"PBEsol": 206, "PBEsol on the mesh": 288}, "axial_b_MHz": {"HSE06": 8.69, "DD-PBE0": 7.4, "r²SCAN": 9.86, "PBEsol": 6.23, "PBEsol on the mesh": 6.11}, "principal_values_in_HSE06_MHz": [242, 220, 212], "axis_of_b_in_HSE06": "0.21 0.45 0.87"}, {"nucleus": "⁶⁹Ga", "count": 2, "place_Å": "3.38 -5.09 2.27", "from_the_nearest_atom_with_the_most_spin_Å": 4.13, "neighbours": "4 As at 2.45 to 2.46 Å", "spin_on_each_atom": {"HSE06": 0.028, "DD-PBE0": 0.028, "r²SCAN": 0.028, "PBEsol": 0.028, "PBEsol on the mesh": 0.026}, "spin_in_its_sphere_in_HSE06": {"s": 0.01, "p": 0.012, "d": 0.003}, "isotropic_a_MHz": {"HSE06": 150, "DD-PBE0": 157, "r²SCAN": 152, "PBEsol": 161, "PBEsol on the mesh": 139}, "axial_b_MHz": {"HSE06": 6.06, "DD-PBE0": 5.68, "r²SCAN": 6.43, "PBEsol": 5.15, "PBEsol on the mesh": 5.33}, "principal_values_in_HSE06_MHz": [162, 145, 143], "axis_of_b_in_HSE06": "0.41 -0.45 0.79"}, {"nucleus": "⁷⁵As", "count": 1, "place_Å": "-0.85 -3.68 3.68", "from_the_nearest_atom_with_the_most_spin_Å": 2.49, "neighbours": "4 Ga at 2.45 to 2.49 Å", "spin_on_each_atom": {"HSE06": 0.057, "DD-PBE0": 0.056, "r²SCAN": 0.056, "PBEsol": 0.053, "PBEsol on the mesh": 0.048}, "spin_in_its_sphere_in_HSE06": {"s": 0.006, "p": 0.022, "d": 0.002}, "isotropic_a_MHz": {"HSE06": 127, "DD-PBE0": 121, "r²SCAN": 127, "PBEsol": 118, "PBEsol on the mesh": 102}, "axial_b_MHz": {"HSE06": 16.1, "DD-PBE0": 15.6, "r²SCAN": 16.2, "PBEsol": 14.3, "PBEsol on the mesh": 13.5}, "principal_values_in_HSE06_MHz": [159, 112, 109], "axis_of_b_in_HSE06": "-0.41 -0.64 0.64", "quadrupole_coupling_eQVzz/h_MHz": {"HSE06": 22.3, "DD-PBE0": 24.0, "r²SCAN": 22.8, "PBEsol": 25.0, "PBEsol on the mesh": 21.7}, "η_in_HSE06": 0.56}, {"nucleus": "⁷⁵As", "count": 2, "place_Å": "1.96 -0.87 3.65", "from_the_nearest_atom_with_the_most_spin_Å": 2.49, "neighbours": "4 Ga at 2.44 to 2.49 Å", "spin_on_each_atom": {"HSE06": 0.059, "DD-PBE0": 0.058, "r²SCAN": 0.058, "PBEsol": 0.055, "PBEsol on the mesh": 0.054}, "spin_in_its_sphere_in_HSE06": {"s": 0.006, "p": 0.023, "d": 0.002}, "isotropic_a_MHz": {"HSE06": 125, "DD-PBE0": 117, "r²SCAN": 126, "PBEsol": 111, "PBEsol on the mesh": 107}, "axial_b_MHz": {"HSE06": 16.8, "DD-PBE0": 16.2, "r²SCAN": 16.9, "PBEsol": 14.9, "PBEsol on the mesh": 15.1}, "principal_values_in_HSE06_MHz": [158, 110, 106], "axis_of_b_in_HSE06": "0.65 0.46 0.60", "quadrupole_coupling_eQVzz/h_MHz": {"HSE06": 25.8, "DD-PBE0": 27.5, "r²SCAN": 26.6, "PBEsol": 28.2, "PBEsol on the mesh": 25.0}, "η_in_HSE06": 0.45}, {"nucleus": "⁶⁹Ga", "count": 1, "place_Å": "0.55 -5.10 5.10", "from_the_nearest_atom_with_the_most_spin_Å": 4.14, "neighbours": "4 As at 2.45 to 2.46 Å", "spin_on_each_atom": {"HSE06": 0.025, "DD-PBE0": 0.025, "r²SCAN": 0.025, "PBEsol": 0.025, "PBEsol on the mesh": 0.023}, "spin_in_its_sphere_in_HSE06": {"s": 0.008, "p": 0.011, "d": 0.003}, "isotropic_a_MHz": {"HSE06": 124, "DD-PBE0": 130, "r²SCAN": 126, "PBEsol": 134, "PBEsol on the mesh": 107}, "axial_b_MHz": {"HSE06": 5.7, "DD-PBE0": 5.41, "r²SCAN": 6.01, "PBEsol": 5.01, "PBEsol on the mesh": 4.79}, "principal_values_in_HSE06_MHz": [135, 119, 117], "axis_of_b_in_HSE06": "0.77 -0.45 0.45"}, {"nucleus": "⁷⁵As", "count": 2, "place_Å": "-3.66 -0.83 -1.93", "from_the_nearest_atom_with_the_most_spin_Å": 5.95, "neighbours": "4 Ga at 2.44 to 2.52 Å", "spin_on_each_atom": {"HSE06": 0.026, "DD-PBE0": 0.025, "r²SCAN": 0.027, "PBEsol": 0.025, "PBEsol on the mesh": 0.029}, "spin_in_its_sphere_in_HSE06": {"s": 0.005, "p": 0.011}, "isotropic_a_MHz": {"HSE06": 118, "DD-PBE0": 118, "r²SCAN": 122, "PBEsol": 122, "PBEsol on the mesh": 103}, "axial_b_MHz": {"HSE06": 7.49, "DD-PBE0": 6.89, "r²SCAN": 7.89, "PBEsol": 6.41, "PBEsol on the mesh": 8.38}, "principal_values_in_HSE06_MHz": [133, 111, 109], "axis_of_b_in_HSE06": "0.53 -0.57 0.63", "quadrupole_coupling_eQVzz/h_MHz": {"HSE06": 24.8, "DD-PBE0": 26.2, "r²SCAN": 26.0, "PBEsol": 26.7, "PBEsol on the mesh": 25.9}, "η_in_HSE06": 0.69}], "agreement_between_methods": {"about": "Each is against HSE06. The overlap is 1 − Σ|s − s′|/Σ(|s| + |s′|) over all atoms, and is 1 where their spins are the same. The counts and the mean are over the shells above that have a principal value of 5 MHz or more in HSE06, and the mean is of the changes' sizes, in the principal value whose axis lies nearest to that of HSE06's largest.", "DD-PBE0": {"overlap_of_the_atoms'_spins": 0.95, "shells_with_the_same_sign_of_a": "7 of 7", "same_strongest_shell": true, "mean_change_in_the_largest_principal_value_percent": 5}, "r²SCAN": {"overlap_of_the_atoms'_spins": 0.97, "shells_with_the_same_sign_of_a": "7 of 7", "same_strongest_shell": true, "mean_change_in_the_largest_principal_value_percent": 2}, "PBEsol": {"overlap_of_the_atoms'_spins": 0.91, "shells_with_the_same_sign_of_a": "7 of 7", "same_strongest_shell": true, "mean_change_in_the_largest_principal_value_percent": 9}}, "host_crystal": {"space_group": "F-43m", "primitive_cell_Å": ["2.8340 -2.8341 0.0000", "-2.8340 0.0000 -2.8340", "2.8340 2.8341 0.0000"], "supercell_matrix": [[3, 6, 3], [3, 0, 3], [3, 0, -3]], "nearest_image_Å": 17}, "run_times": ["a rough start in PBEsol or PBEsol+U, an HSE06 relaxation, and the couplings in HSE06 and then in the three other methods, and in PBEsol on a mesh, in VASP (215 atoms): 9,569 s on 32 vCPUs (Intel Xeon)."]}